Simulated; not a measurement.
{"formula": "Ti8MnAl2", "space_group": "Immm", "property": "altermagnetism and spin splitting", "method": {"name": "r²SCAN", "program": "dft", "known_error": "Its classing of a given order agreed with a second analysis for all 137 antiferromagnets in our tests, so it is as sure as the calculated order and structure."}, "notes": ["The remaining notes are on the crystal's structure and ground state.", "r²SCAN can give a metal moments that are too large, or that the real one lacks, and can choose the wrong order."], "values": {"is_altermagnet": false, "largest_spin_moment_within_a_sphere_μB": 0.97}, "structure": {"cell": {"a": 4.599, "b": 6.005, "c": 13.09}, "sites": [["Ti", "4g", 0, 0.2621, 0], ["Ti", "4i", 0, 0, 0.1774], ["Ti", "8l", 0, 0.2329, 0.3704], ["Mn", "2b", 0, 0.5, 0.5], ["Al", "4j", 0.5, 0, 0.3118]], "relaxed_in": "r²SCAN", "starting_structure": "a calculated one from the Alexandria database"}, "ground_state": {"method": "r²SCAN", "program": "dft", "energy_above_hull_meV_per_atom": 58, "magnetic_order": "antiferromagnetic"}, "notes_on_the_results": {"notes": ["In the calculated order, spins are opposed in all of the Mn–Ti1 pairs at 2.79 Å and in none of the Ti1–Ti2 pairs at 2.81 Å. An element's sites are numbered as they come in the structure. The real crystal's pattern can be another.", "It isn't an altermagnet, since a translation takes one spin's atoms to the other's, which makes the two spins' bands the same at every k-point. None of the orders that were searched is one."]}}